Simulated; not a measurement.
{"formula": "RuAsS", "space_group": "P2_1/c", "property": "electric field gradients and quadrupole couplings", "method": {"name": "r²SCAN", "program": "dft", "known_error": "In our tests on 74 crystals, 83 quadrupole couplings of various elements lay typically 10% from the measured ones, and within 25% four times in five, though small ones can be far off."}, "notes": ["The gradients are for atoms at rest. Vzz is the tensor's principal value of largest size. A coupling is the size of eQVzz/h, for the isotope's tabulated quadrupole moment Q (Stone, IAEA, INDC(NDS)-0833, 2021)."], "values": {"sites": {"Ru": {"Vzz_1e21_V_per_m2": -8.61, "asymmetry": 0.1, "isotope": "101Ru", "quadrupole_coupling_size_MHz": 95.8, "highest_NQR_line_MHz": 28.7}, "As": {"Vzz_1e21_V_per_m2": 26.7, "asymmetry": 0.13, "Vzz_axis": "towards a neighbouring S", "isotope": "75As", "quadrupole_coupling_size_MHz": 201, "highest_NQR_line_MHz": 101}, "S": {"Vzz_1e21_V_per_m2": -5.09, "asymmetry": 0.39, "isotope": "33S", "quadrupole_coupling_size_MHz": 8.55, "highest_NQR_line_MHz": 4.38}}}, "structure": {"cell": {"a": 5.924, "b": 5.91, "c": 5.97, "beta": 111.15}, "sites": [["Ru", "4e", 0.216, 0.0052, 0.2036], ["As", "4e", 0.35, 0.6259, 0.1283], ["S", "4e", 0.1573, 0.126, 0.815]], "relaxed_in": "r²SCAN", "starting_structure": "a calculated one from the Materials Project"}, "ground_state": {"method": "r²SCAN", "program": "dft", "energy_above_hull_meV_per_atom": 0, "magnetic_order": "none"}, "notes_on_the_results": {"notes": ["Among the atoms of As, Vzz lies along 2 different directions.", "By Löwdin's projections, As's p orbital along the axis of Vzz holds 0.86 electrons, and the two across it 1.22 each on average. These counts move charge from anions to cations, so they compare only between sites with like neighbours, and to about 0.03 electron. In our tests such counts followed large changes of a gradient, but not always those of about 10%.", "The remaining notes are on the crystal's structure and ground state.", "At its size, the gap in r²SCAN is typically 20 to 40% too narrow, by our tests, and can be under half the real one."]}, "run_times": {"this_property": ["r²SCAN single point with electric field gradients (12 atoms, 192 k-points): 14 s on 4 vCPUs (AMD EPYC).", "r²SCAN single point (12 atoms, 192 k-points): 26 s on 4 vCPUs (AMD EPYC).", "Together these used 2.7 vCPU-minutes."]}}